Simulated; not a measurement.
{"series": "The slip by 1/3[-1 2 -1 0] on (1 0 -1 0) in hcp crystals", "what_changes": "the crystal", "about": "These values are gathered from the members' own records, and the series may have further members that aren't given here. A pair of members is compared in the methods that have both. The methods disagree on it if two put it in opposite orders, each by more than any stated margin, and it's otherwise too close to tell if one is within that margin. Signs are counted likewise. A percentage is null where the mean size is within the margin. Agreement between methods doesn't show that they're right.", "quantities": [{"quantity": "the highest energy on the straight path, in mJ/m²", "methods_and_checks": [{"for": ["Be", "Mg", "Sc", "Ti", "Zn", "Y", "Zr", "Ru", "Cd", "Hf", "Re", "Os"], "about": "r²SCAN relaxed a member in the DFT code, with plane waves and PAW, and any other functional is a single point on that structure, scaled to its own volume but for HSE06 and TASK. The energy of slip hasn't been checked against measurements."}, {"for": ["Co"], "about": "The energy of slip hasn't been checked against measurements."}], "members": [{"member": "Be", "r2SCAN": 1092.0, "PBEsol": 1069.0, "RPBE": 1028.0, "LDA": 1114.0}, {"member": "Mg", "r2SCAN": 238.0, "PBEsol": 213.0, "RPBE": 199.0, "LDA": 220.0}, {"member": "Sc", "r2SCAN": 210.0, "PBEsol": 232.0, "RPBE": 224.0, "LDA": 226.0}, {"member": "Ti", "note": "r²SCAN gave atoms moments of up to 0.46 μB, though the host isn't a magnet. It tends to overstate metals' magnetism.", "r2SCAN": 294.0, "PBEsol": 270.0, "RPBE": 293.0, "LDA": 234.0}, {"member": "Co"}, {"member": "Zn", "r2SCAN": 680.0, "PBEsol": 636.0, "RPBE": 448.0, "LDA": 688.0}, {"member": "Y", "r2SCAN": 169.0, "PBEsol": 181.0, "RPBE": 187.0, "LDA": 171.0}, {"member": "Zr", "r2SCAN": 239.0, "PBEsol": 191.0, "RPBE": 225.0, "LDA": 163.0}, {"member": "Ru", "r2SCAN": 1213.0, "PBEsol": 1260.0, "RPBE": 1096.0, "LDA": 1304.0}, {"member": "Cd", "r2SCAN": 379.0, "PBEsol": 387.0, "RPBE": 193.0, "LDA": 430.0}, {"member": "Hf", "r2SCAN": 402.0, "PBEsol": 353.0, "RPBE": 375.0, "LDA": 324.0}, {"member": "Re", "r2SCAN": 950.0, "PBEsol": 1020.0, "RPBE": 913.0, "LDA": 1041.0}, {"member": "Os", "note": "The free path has a cusp or a jump between two of its points, so its true top may lie between them.", "r2SCAN": 1580.0, "PBEsol": 1599.0, "RPBE": 1437.0, "LDA": 1632.0}]}, {"quantity": "the highest energy on the path that relaxes sideways, in mJ/m²", "methods_and_checks": ["r²SCAN relaxed a member in the DFT code, with plane waves and PAW, and any other functional is a single point on that structure, scaled to its own volume but for HSE06 and TASK. The energy of slip hasn't been checked against measurements."], "members": [{"member": "Ru", "r2SCAN": 1177.0, "PBEsol": 1235.0, "RPBE": 1068.0, "LDA": 1272.0}, {"member": "Os", "note": "The free path has a cusp or a jump between two of its points, so its true top may lie between them.", "r2SCAN": 1512.0, "PBEsol": 1527.0, "RPBE": 1374.0, "LDA": 1558.0}], "agreement": {"margin": 5.0, "all methods": {"on_each_member's_sign": {"agree": 2, "disagree": 0}, "on_each_pair's_order": {"agree": 1, "disagree": 0}}, "PBEsol against r2SCAN": {"on_each_member's_sign": {"agree": 2, "disagree": 0}, "on_each_pair's_order": {"agree": 1, "disagree": 0}, "mean_difference": 36.5, "mean_absolute_difference_as_percent_of_the_mean_size": 2.7, "mean_absolute_difference_in_changes_between_members_as_percent_of_their_mean_size": 12.8}, "RPBE against r2SCAN": {"on_each_member's_sign": {"agree": 2, "disagree": 0}, "on_each_pair's_order": {"agree": 1, "disagree": 0}, "mean_difference": -124.0, "mean_absolute_difference_as_percent_of_the_mean_size": 9.2, "mean_absolute_difference_in_changes_between_members_as_percent_of_their_mean_size": 8.7}, "LDA against r2SCAN": {"on_each_member's_sign": {"agree": 2, "disagree": 0}, "on_each_pair's_order": {"agree": 1, "disagree": 0}, "mean_difference": 70.5, "mean_absolute_difference_as_percent_of_the_mean_size": 5.2, "mean_absolute_difference_in_changes_between_members_as_percent_of_their_mean_size": 14.6}}}]}